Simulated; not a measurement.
{"formula": "Mn6AlSi", "space_group": "P4/mmm", "property": "relaxed structure and formation energy", "method": {"name": "r²SCAN", "program": "dft", "known_error": "On magnetic metals in our tests, it missed measured formation enthalpies by 0.08 eV per atom and volumes by 2% on average. Its competing phases and elements may have used any of our builds. Put on one zero, their energies agreed within 0.13 meV per atom in nine of ten, but about one magnetic run in fifty ended in another state."}, "notes": ["A learned potential took the relaxation's first steps, and DFT finished it. No distortion of lower symmetry was looked for, except any that an order of spins or orbitals brings, so the crystal may be unstable against one.", "The hull is built from a list of measured and predicted phases of these elements, in the same method. Most of those were relaxed by a learned potential and then loosely by DFT, which in a few left the potential's cell as it was.", "In our tests the cohesive energies of 22 transition metals missed by 0.4 eV per atom on average, and a compound carries its elements' errors in proportion.", "The states at the Fermi level are averaged over about 0.1 eV.", "A label such as Mn1 counts that element's sites, in the structure's order.", "The formation energy is relative to antiferromagnetic δ-Mn (lower in r²SCAN than its usual form), fcc Al and diamond Si.", "Our list of phases has no other structure of this formula, so none was compared.", "r²SCAN can give a metal moments that are too large, or that the real one lacks, and can choose the wrong order.", "r²SCAN's large moments on Mn made several metals' volumes over 5% too large in our tests."], "caution": "Some of these results are doubtful; see the notes after them.", "structure": {"cell": {"a": 3.698, "c": 7.65}, "sites": [["Mn", "1a", 0, 0, 0], ["Mn", "1b", 0, 0, 0.5], ["Mn", "4i", 0, 0.5, 0.2557], ["Al", "1c", 0.5, 0.5, 0], ["Si", "1d", 0.5, 0.5, 0.5]], "relaxed_in": "r²SCAN", "before_relaxation": {"source": "a guess, made by putting other elements into another crystal's structure, and relaxing or resizing it with learned potentials", "space_group": "P4/mmm", "cell": {"a": 3.771, "c": 7.49}, "sites": [["Mn", "1a", 0, 0, 0], ["Mn", "1b", 0, 0, 0.5], ["Mn", "4i", 0, 0.5, 0.2602], ["Al", "1c", 0.5, 0.5, 0], ["Si", "1d", 0.5, 0.5, 0.5]]}}, "values": {"formation_energy_eV_per_atom": -0.186, "energy_above_hull_meV_per_atom": 48, "cohesive_energy_eV_per_atom": 3.64, "band_gap_eV": 0.0, "states_at_fermi_level_per_eV_per_atom": 0.46, "unenhanced_sommerfeld_coefficient_mJ_per_K2_per_mol_of_atoms": 1.09, "density_g_per_cm3": 6.11, "volume_Å3_per_atom": 13.08, "magnetic_order": "ferrimagnetic", "kind_of_order_is_decided_in_this_method": false, "net_moment_μB_per_formula_unit": 0.18, "dimensions_of_bonding": 3, "is_polar": false, "nearest_neighbours_Å": {"Mn–Al": 2.61, "Mn–Mn": 2.61, "Mn–Si": 2.61}, "neighbours": {"Mn1": "4 Al at 2.61 Å and 8 Mn at 2.69 Å [cuboctahedron]", "Mn2": "4 Si at 2.61 Å and 8 Mn at 2.63 Å [cuboctahedron]", "Mn3": "8 Mn (4 at 2.61, 2 at 2.63 and 2 at 2.69 Å), 2 Si at 2.63 Å and 2 Al at 2.69 Å [cuboctahedron]", "Al": "12 Mn (4 at 2.61 and 8 at 2.69 Å) [cuboctahedron]", "Si": "12 Mn (4 at 2.61 and 8 at 2.63 Å) [cuboctahedron]"}, "shortest_distances_of_other_pairs_Å": {"Al–Al": 3.7, "Si–Si": 3.7, "Al–Si": 3.83}, "lowest_mixture_of_other_formulas": [{"formula": "Mn3Al", "space_group": "I4/mmm", "share_of_atoms": 0.5, "formation_energy_eV_per_atom": -0.186, "structure_is_from": "our own calculations"}, {"formula": "Mn3Si", "space_group": "I4/mmm", "share_of_atoms": 0.5, "formation_energy_eV_per_atom": -0.283, "structure_is_from": "our own calculations"}], "energy_above_that_mixture_meV_per_atom": 48}, "notes_on_the_results": {"notes": ["The relaxed crystal is itself among the listed phases, one built by analogy with a form of Ni₆AlSi.", "The magnetic order is undecided, since the lowest states are too close to rank with confidence.", "In its magnetic order, a distortion shifts atoms by up to 0.02 Å, which is averaged out in the structure that is given."]}, "run_times": {"relaxation_and_ground_state": ["The learned potential PET-OMat, first guess at the structure, which DFT may not use (8 atoms): 8 s on 4 vCPUs (Intel Xeon).", "r²SCAN single point, 29 runs (8 atoms, spin-polarised): from 9 s (100 k-points) to 45 s (432 k-points, light settings) on 4 vCPUs (AMD EPYC), summing to 9.9 min.", "r²SCAN single point, 11 runs (spin-polarised): from 10 s (16 atoms, 216 k-points, light settings) to 15 s (16 atoms, 392 k-points) on 16 vCPUs (AMD EPYC), summing to 2.2 min.", "r²SCAN relaxation, 7 runs (spin-polarised): from 14 s (8 atoms, 384 k-points, 7 steps) to 19 s (8 atoms, 384 k-points, 10 steps) on 16 vCPUs (AMD EPYC), summing to 1.9 min.", "r²SCAN single point with band energies (8 atoms, 784 k-points, bands at 359 k-points, spin-polarised): 17 s on 16 vCPUs (AMD EPYC).", "Together these used 1.8 vCPU-hours."]}}